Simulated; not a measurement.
{"formula": "Ti2Ga3Al4", "space_group": "C2/m", "property": "orbital make-up of the electronic states", "method": {"name": "r²SCAN, with Löwdin's projections of the states", "program": "our DFT code", "known_error": "In our tests on 61 crystals, our DFT code and VASP agreed within 0.05 eV on a centre and 1 point on a share nine times in ten, but another choice of orbitals often changes a share by 10 to 60% of itself, and typically moves a centre by 0.1 eV, or by 0.3 for an early metal's d and 0.7 for a metal's p."}, "notes": ["Our DFT code projects the states on free atoms' orbitals, made orthogonal by Löwdin's method, and our own script averages over energy, so counts and shares are approximate.", "A shell's centre is the mean energy of the middle 80% of its filled states, over all its element's atoms, and its marks are the means around their 10% and 90% points. Its count includes its share of the bonds, so a formally empty shell has one too.", "Energies are from the Fermi level, and states are counted down to −17 eV. A shell may have gaps between its marks, so its centre is a mean and needn't be a level. Weight in a distant band can pull a mark far out, and the centre too.", "Densities of states are of both spins, and are converged to about 5%, except beside narrow peaks and in dips. Those at the Fermi level are averaged over about 0.1 eV, so beside a steep edge they take in its tail.", "The rest of the states lies in shells that aren't named, such as most elements' outer s, or in no orbital, as between the atoms. Most metals' empty p shells aren't projected on, so their neighbours' counts and shares take in part of that weight."], "values": {"filled_shells": {"Ti 3d": {"electrons_per_atom": 3.1, "centre_eV": -1.45, "lower_mark_eV": -4.7, "upper_mark_eV": -0.2}, "Ga 4s": {"electrons_per_atom": 1.1, "centre_eV": -6.18, "lower_mark_eV": -9.9, "upper_mark_eV": -1.7}, "Ga 4p": {"electrons_per_atom": 2.2, "centre_eV": -3.79, "lower_mark_eV": -8.3, "upper_mark_eV": -0.8}, "Al 3p": {"electrons_per_atom": 2.1, "centre_eV": -3.84, "lower_mark_eV": -8.7, "upper_mark_eV": -0.8}}, "states_at_the_fermi_level_per_eV_per_atom": 0.4, "mean_states_per_eV_per_atom_in_ranges_from_the_fermi_level": {"−1.5 to 0 eV": 0.58, "−0.3 to 0 eV": 0.48, "0 to 0.3 eV": 0.37, "0 to 1.5 eV": 0.42}, "shares_at_the_fermi_level_percent": {"Ti 3d": 63, "Al 3p": 16, "Ga 4p": 13, "Ga 4s": 2, "the rest": 6}, "states_at_the_fermi_level_per_eV_per_atom_of_its_element": {"Ti 3d": 1.12, "Ga 4s": 0.021, "Ga 4p": 0.15, "Al 3p": 0.15}}, "structure": {"cell": {"a": 9.402, "b": 3.753, "c": 8.656, "beta": 111.81}, "sites": [["Ti", "4i", 0.347, 0, 0.7825], ["Ga", "2a", 0, 0, 0], ["Ga", "4i", 0.3224, 0, 0.4449], ["Al", "4i", 0.0131, 0, 0.672], ["Al", "4i", 0.3262, 0, 0.1092]], "relaxed_in": "r²SCAN", "starting_structure": "a calculated one from the Alexandria database"}, "ground_state": {"method": "r²SCAN", "program": "our DFT code", "energy_above_hull_meV_per_atom": 84, "magnetic_order": "none"}, "notes_on_the_results": {"notes": ["Within 1.5 eV of the Fermi level the density of states, per eV and atom and averaged over about 0.1 eV, is highest (0.73) at −0.45 eV. It stays above half of that from −2.83 to +0.28 eV, which reaches beyond those 1.5 eV. Within 1.5 eV of the Fermi level it is lowest (0.31) at +1.15 eV."]}, "run_times": {"this_property": ["Our DFT code, r²SCAN single point with density of states (9 atoms, 11×11×11 k-mesh, 20×20×20 k-mesh for the density of states): 89 s on 16 vCPUs (AMD EPYC)."]}}